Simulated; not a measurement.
{"material": "amorphous Ge₁₇As₁₀Te₇₃", "nominal_atomic_percent": {"As": 10.0, "Ge": 17.0, "Te": 73.0}, "how_its_cells_were_made": "A learned potential (a NEP) cooled 6 melts of about 100 atoms (starting temperature 1200 K) at 0.7 K/ps, under 0.3 GPa, and another, PET-MAD, annealed them. VASP, in r²SCAN+rVV10 without spin, then relaxed each glass's atoms and volume at 0 K. The melts were cooled under a load, which was chosen to bring six trial glasses near their measured densities. So fast a quench leaves more disorder than a real glass has, and the composition may really crystallise or unmix.", "cells": 6, "density": {"method": "The volume that VASP's r²SCAN+rVV10 gave after the learned potential's quench.", "known_error": "It was about 4% under the measured density in 32 chalcogenide glasses and films.", "g_per_cm3": 5.39}, "thermal_conductivity": {"method": "Calculated by the harmonic theory of Allen and Feldman, in r²SCAN+rVV10 without spin, by our plane-wave PAW DFT code. That relaxed each cell's atoms again at its volume, to 0.003 eV/Å, and found its force constants by perturbation theory, at 300 eV and Γ. They were interpolated to 4×4×4 wavevectors, with the long-ranged forces of the Born charges. Those forces are left out in cells 1, 2, 3, 4 and 5, where the filled and empty levels at that k-point, which may be a defect's, lie within 0.5 eV, and the levels there are smeared by 0.05 eV. A mode's diffusivity sums its couplings to the others by the heat flux, and we gave that sum's delta function a Gaussian's standard deviation of 0.27 meV, which is four spacings of the lower half of the modes. The modes have Bose–Einstein statistics, and the structure is frozen at every temperature. Anharmonicity, the long free paths of sound waves, any electrons' heat and a film's interfaces are left out.", "known_error": "It usually reads low, and it failed its check on changes. For about 35 chalcogenide glasses and films at room temperature, it gave a median of about 0.75 of the measured value, and 0.6 to 1.15 for eight in ten. Most bulk selenides read about 0.7, as did Ge₂Sb₂Te₅, the best-measured film, while one laboratory's films and two Te-rich glasses mostly read high. It followed the changes among bulk Ge–Ga–Se glasses, but among like tellurides it did worse than assuming none. Other temperatures are unchecked, and many such glasses soften or crystallise below 600 K.", "numerical_tests": "In tests on about ten chalcogenide cells, another k-point moved the value at 300 K by up to 4%, and the recommended 500 eV by about 1% at most. Leaving out the Born charges' forces lowered it by 2 to 6%. VASP's force constants, with our own sum, gave 7% more in one cell. Twice the atoms moved GeSe₂'s by −1 ± 3%.", "cautions": ["Some of these results are doubtful; see the notes after them."], "at_300_k_w_per_m_k": 0.123, "its_standard_error_over_the_cells": 0.002, "by_cell_at_300_k_w_per_m_k": {"1": 0.12, "2": 0.13, "3": 0.121, "4": 0.124, "5": 0.119, "6": 0.125}, "thermal_diffusivity_at_300_k_mm2_per_s": 0.107, "by_temperature_w_per_m_k": {"100 K": 0.117, "150 K": 0.121, "200 K": 0.122, "250 K": 0.123, "300 K": 0.123, "400 K": 0.124, "500 K": 0.124, "600 K": 0.124}, "notes_on_the_results": {"cautions": ["In cell 2, some interpolated modes away from Γ are imaginary, and are left out."]}}, "minimum_thermal_conductivity": {"method": "Cahill and Pohl's formula, for comparison, with the speeds of sound from Voigt's averages of VASP's r²SCAN+rVV10 elastic constants. For those a learned potential proposed how the ions follow a strain.", "known_error": "It reads high. For about 35 chalcogenides, the value at 300 K was a median 1.3 times the measured one, and 1.1 to 2.1 for eight in ten. Such cells' Young's moduli average about 14% under the measured ones, so the speeds are probably a little low.", "longitudinal_and_transverse_speeds_km_per_s": [2.17, 1.15], "at_300_k_w_per_m_k": 0.23, "at_high_temperature_w_per_m_k": 0.23}, "thermodynamics": {"method": "Our harmonic sums over the same r²SCAN+rVV10 modes of our DFT code, at constant volume.", "known_error": "They weren't checked against measurements. They leave out anharmonicity, expansion, the glass transition and the configurational entropy.", "heat_capacity_j_per_g_k": {"100 K": 0.177, "150 K": 0.198, "200 K": 0.207, "250 K": 0.212, "300 K": 0.214, "400 K": 0.217, "500 K": 0.218, "600 K": 0.219}, "vibrational_entropy_at_300_k_j_per_k_and_mole_of_atoms": 48.3, "zero_point_energy_mev_per_atom": 19.5}, "vibrations": {"method": "Our sums over the same harmonic r²SCAN+rVV10 modes and Allen–Feldman diffusivities of our DFT code, with the cells pooled. A participation ratio is 1 where all atoms share a mode's energy equally.", "known_error": "They weren't checked against measurements. In four cells of various glasses, VASP's wavenumbers agreed within about 5 cm⁻¹ (root mean square). So small a cell describes the lowest band poorly, and overstates a localised mode's participation ratio.", "columns": ["per cent of the modes", "their mean diffusivity in mm²/s", "per cent of the conductivity at 300 K", "their mean participation ratio at Γ", "per cent of the infrared intensity at Γ, by the Born charges of cell 6"], "by_wavenumber_per_cm": {"0 to 20": [3.8, 0.413, 15.2, 0.41, 1.1], "20 to 40": [12.6, 0.239, 29.1, 0.46, 6.6], "40 to 60": [16.2, 0.168, 26.2, 0.46, 9.2], "60 to 80": [15.9, 0.12, 18.4, 0.44, 11.1], "80 to 100": [9.8, 0.065, 6.1, 0.31, 10.8], "100 to 120": [4.1, 0.02, 0.8, 0.12, 8.5], "120 to 140": [6.1, 0.02, 1.1, 0.12, 11.8], "140 to 160": [5.7, 0.016, 0.8, 0.09, 7.8], "160 to 180": [6.4, 0.011, 0.6, 0.07, 7.0], "180 to 200": [6.4, 0.01, 0.6, 0.07, 7.8], "200 to 220": [6.8, 0.011, 0.7, 0.08, 10.1], "220 to 240": [4.6, 0.009, 0.4, 0.07, 6.7], "240 to 260": [1.5, 0.003, 0.0, 0.04, 1.6]}}, "run_times": ["r²SCAN+rVV10 relaxation, perturbation theory and Allen–Feldman sums in our DFT code, 5 runs (100 atoms): 2,872 to 3,275 s each on 16 vCPUs (AMD EPYC).", "r²SCAN+rVV10 relaxation, perturbation theory with a field and Allen–Feldman sums in our DFT code (100 atoms): 3,264 s on 16 vCPUs (AMD EPYC)."]}